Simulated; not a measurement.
{"formula": "YMgIn", "space_group": "P6_3/mmc", "property": "plasma frequency and Fermi velocity", "method": {"name": "r²SCAN", "program": "The DFT code and BoltzTraP2 26.3.1", "known_error": "In our tests on 28 metals, its plasma frequencies missed the measured ones by 13% in the median and were mostly too high, most of all in the magnets Fe and FeSn, at 1.7 and 2.6 times the measured."}, "notes": ["BoltzTraP2 interpolated the bands from 280 irreducible k-points. The sums over the Fermi surface are at 300 K, without spin–orbit coupling. The plasma frequency is Drude's, unscreened. All electrons are taken to have one mean free path λ, which isn't calculated. Correlations that make electrons heavier are left out."], "values": {"plasma_frequency_eV": 3.04, "rms_fermi_velocity_1e5_m_per_s": 3.93, "resistivity_times_mean_free_path_1e-16_ohm_m2": 26.2, "lowest_plasma_frequency_eV": 2.27, "highest_plasma_frequency_eV": 3.36, "resistivity_times_mean_free_path_along_best_axis_1e-16_ohm_m2": 22.8, "resistivity_times_mean_free_path_along_worst_axis_1e-16_ohm_m2": 37.3}, "structure": {"cell": {"a": 4.902, "c": 7.25}, "sites": [["Y", "2a", 0, 0, 0], ["Mg", "2c", "1/3", "2/3", 0.25], ["In", "2d", "1/3", "2/3", 0.75]], "relaxed_in": "r²SCAN", "starting_structure": "a calculated one from the Alexandria database"}, "ground_state": {"method": "r²SCAN", "program": "dft", "energy_above_hull_meV_per_atom": 37, "magnetic_order": "none"}, "notes_on_the_results": {"notes": ["The plasma frequency is 3.36 eV in the ab plane and 2.27 along c, with a root mean square of 3.04. On their own k-mesh, these sums have 0.58 states per eV and atom at the Fermi level.", "The resistivity times λ is 22.8 × 10⁻¹⁶ Ω m² in the ab plane and 37.3 along c, with a harmonic mean of 26.2.", "The remaining notes are on the crystal's structure and ground state.", "The crystal lies 37 meV per atom above another structure of this formula, one from the Materials Project in space group P-62m."]}, "run_times": {"this_property": ["r²SCAN single point with band energies, 2 runs (6 atoms, 384 k-points): 10 s (bands at 56 k-points) and 10 s (bands at 120 k-points) on 4 vCPUs (AMD EPYC).", "r²SCAN single point with band energies, 3 runs (6 atoms, 384 k-points): from 6 s to 9 s (both of those: bands at 320 k-points) on 16 vCPUs (AMD EPYC), summing to 22 s.", "BoltzTraP2, band interpolation and Boltzmann transport, 3 runs (6 atoms, 4 bands): from 6 s (56 irreducible k-points) to 10 s (280 irreducible k-points) on 4 vCPUs (Intel Xeon), summing to 22 s.", "Together these used 8.7 vCPU-minutes."]}}